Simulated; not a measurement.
{"formula": "CeS", "space_group": "Fm-3m", "property": "the elastic constants, and the bulk, shear and Young's moduli", "method": {"name": "small strains, starting from the crystal as relaxed in optB86b-vdW", "program": "VASP 6.6.1", "run_in": "optB86b-vdW", "as_run": ["VASP strained the relaxed crystal, in optB86b-vdW."], "in_general": "The cell is strained slightly along each independent direction, its atoms are relaxed, and the elastic constants are read from the stresses, in the ground state's own method and magnetic order. The moduli are Hill's means for a dense polycrystal at 0 K. They say how a perfect crystal gives at first, and nothing of when it yields or breaks. Our DFT code, VASP or ABINIT gives the forces and stresses, and our own scripts fit the constants to them. Outside our DFT code they also relax the atoms, and they correct VASP's stress for its cutoff."}, "notes": ["VASP strained the relaxed crystal, in optB86b-vdW."], "caution": "Some of these results are doubtful; see the notes after them.", "values": {"bulk_modulus_in_GPa": 94, "shear_modulus_in_GPa": 54, "Young's_modulus_in_GPa": 136}, "structure": {"cell": {"a": 5.655}, "sites": [["Ce", "4a", 0, 0, 0], ["S", "4b", 0.5, 0.5, 0.5]], "relaxed_in": "optB86b-vdW", "starting_structure": "a measured one from the Crystallography Open Database"}, "notes_on_the_results": {"notes": ["Elastic constants in GPa (atoms relaxed under strains of about 2%): C₁₁ = 257, C₁₂ = 12.1, C₄₄ = 29.0.", "A polycrystal, by Hill's mean: bulk modulus 93.7 GPa, shear modulus 54.1 GPa, Young's modulus 136 GPa, Poisson's ratio 0.26. The crystal is so anisotropic that the mean is only a rough guide, since Reuss's and Voigt's bounds put the shear modulus between 41.8 and 66.4 GPa."]}, "run_times": {"this_calculation": ["The learned potential PET-OMat, finite-difference Hessian to precondition DFT's relaxation, 2 runs (2 atoms): 1 s each on 4 vCPUs (AMD EPYC).", "VASP, optB86b-vdW relaxation in a fixed cell for the elastic constants, 2 runs (2 atoms, 21×21×21 k-mesh, 1 step): 1.9 to 2.0 min each on 16 vCPUs (AMD EPYC).", "Together these used 61 vCPU-minutes."]}}